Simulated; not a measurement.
{"film": "Mo", "face": "Mo(111)", "precursor": "Mo((CH3)3CN)2(N(CH3)2)2", "co_reactants": ["Al(CH3)3"], "about": "A calculated cycle of thermal atomic layer deposition (ALD), in growth on one face of the film itself, so it says nothing of nucleation on another material. Its values are calculated, and use a measurement only where they say so. The precursor and the process may never have been tried, and volatility wasn't calculated. * marks an adsorbed species, (g) a gas and (s) a solid. Formulas show which atoms are joined, and no multiple bonds.", "caveat": "In rev-vdW-DF2's tests of this slab with Cl, CO and an adatom, a finer k-mesh than the energies' moved an energy of adsorption by up to 0.03 eV (1.5%), a wider cell (where the site was the same) by 0.010 eV (0.6%), and more held layers by 0.06 eV (3.7%), where the percentages are of those energies' mean size.", "series": ["Thermal ALD on Mo(111) with Al(CH3)3, in which the metal's precursor changes", "Thermal ALD on Mo(111) from Mo((CH3)3CN)2(N(CH3)2)2, in which the co-reactant changes", "Thermal ALD from Mo((CH3)3CN)2(N(CH3)2)2 and Al(CH3)3, in which the film or its face changes"], "conditions": "Mo((CH3)3CN)2(N(CH3)2)2 at 10 Pa for 2 s, then Al(CH3)3 at 100 Pa for 10 s, each followed by 5 s in vacuum. Single Al(CH3)3 units are in equilibrium with larger molecules, which are taken to land as such units with no barrier.", "method": {"slab": "The slab was cut from the crystal at rev-vdW-DF2's lattice (a = 3.149 Å), and is 9.7 Å thick, with its lowest 50% of atoms held. In rev-vdW-DF2 its surface energy is 8% above that of the lowest face that was tried, (110).", "dft": "Plane-wave PAW DFT in our DFT code. Each adsorbed fragment and each step was calculated alone on a slab about 11 to 14 Å wide. Learned potentials proposed poses and paths, and rev-vdW-DF2 gave the structures and the adsorbates' harmonic vibrations. r²SCAN+rVV10, optB88-vdW and RPBE are single points on those. optB88-vdW is close kin to rev-vdW-DF2, so their agreement shows little. RPBE has no dispersion, and can leave a molecule unbound on those structures, which acts as a false barrier to its landing, so its kinetics means little for bulky precursors.", "network": "The steps were listed by rule: the loss of each ligand, the scissions of small fragments, chosen transfers of H and of ligands, and the ways to volatile products. A step outside that list may be faster. A metal complex or silane that any of our cycles doses is taken only in the pose in which it lands, even where a step makes it on the face. Some have a form that is lower by 0.2 to about 2 eV, so such a step can be far too slow. A larger ligand breaks down only by the one or two routes that a rough search with the learned potential PET-MAD found easiest, and takes H in one order. That choice matters: for one Ru precursor, adding other cycles' carbon fragments cut the growth 7 to 600 times, and the precursor's own deposition thousands of times. The co-reactant by itself runs on all this cycle's steps, which depend on the precursor's ligands, so its own deposit, and whether growth counts as self-limited, can differ greatly between cycles on one face.", "rates": "Harmonic transition-state theory, on the adsorbates' own modes less a saddle's lowest, with those under 50 cm⁻¹ raised to that, and ideal gases with their full entropy. There's no tunnelling, and equivalent paths count once. Diffusion and a molecule's landing in its adsorbed state are assumed to have no barrier. An atom joins or leaves a solid, with no barrier, as a bare adatom. On a flat face a lone one usually lies well above the solid, so the last ligand may leave more easily at a real step or island. A metal atom can also do so with one of the face's O, as at a kink, and in a further run with one halogen. Either can give etching, which may or may not be real. Where DFT's layers of a compound film's own elements, or of Al or Zn, gather into islands, atoms also pass straight between those and the solids, which can speed etching as well as growth, though a step's values are a lone adatom's. Other atoms first have to leave theirs.", "simulation": "Our own mean-field rate equations, with 15 sites a nm² and nothing fitted to measurements, ran from the clean face for up to 100 cycles. Residues can go on building up for thousands, so even a growth that isn't marked as still changing may later fall, or stop. By-products never return, one with a metal, Si or B but no C or H leaves no faster than its vapour pressure in that functional allows (where it isn't also a reactant, and the calculated solids and 100 Pa of O2 can make it up; RPBE's is often many powers of ten above the others', and can give false etching), and the face keeps its structure. In a cycle, residues stay on top and block the face, and a solid that their chemical potentials favour is only noted. The precursor was also run by itself, on the steps that all its cycles on this face share, and once more with its metal's carbides, nitrides, oxides and phosphides free to grow and one atomic layer of the film within reach. Any carbon of its own can also become graphite, with no barrier, in a third such run, and in no other. In those three its own O, and its N except on a nitride, are crowded as its other fragments are. No other solid has a surface of its own, so the model can miss the growth of an oxide that ends a real window. The cycles ended sooner only where they repeated exactly, or were very slow to integrate. Any others are marked as still changing if their deposit varied by over 5% plus 0.005 atoms a nm² in the last 30, unless they swing. A swing's mean can depend on the time steps. Bare foreign adatoms that are under 1e-20 a site name no solid, unless the face also holds islands of them, or bare carbon chains.", "crowding": "A fragment's binding weakens as in DFT's layers of it, or of one with the same two or more atoms other than H, and steeply beyond the densest, which a small cell can make too sharp for a large ligand. Any other, and NH3, is raised by the layer's spreading pressure times its van der Waals footprint, and if it's volatile by at most its binding. Any attraction in DFT's layers is left out, unless single atoms gather into islands. A gas with a calculated vapour pressure counts as volatile above 1e-4 Pa, a sharp switch that can itself start or stop the growth. Only this cycle's own layers lend their curves, so another cycle on this face may crowd the same fragment differently. A molecule that may lie on top of the layer takes almost no room, so one that evaporates slowly can pile up past a layer. A metal complex's saddle is raised as its reactants are, and any other by the mean of its two sides. There are no hydrogen bonds between unlike species, so NH3 and H2O are hindered too much. In 5678 of our rev-vdW-DF2 calculations of a fragment or a saddle in a layer of another, made after this rule was chosen, the mean rise was 0.52 eV, and 0.80 eV by this rule, whose mean error was 0.50 eV (77% of the rises' mean size). 40% of those layers were of O, CO, Cl or F, and 75% on pure metals. A full layer can jam, since a step's products need their whole size in it, which can give a false lack of growth. Growth can be very sensitive to those sizes: making one residue 7% smaller cut one cycle's a hundredfold, and giving fragments that differ only in H their own sizes, in place of one, moved some onsets by over 200 K, in several functionals alike. The model also assumes that H crowds only H, that bare metal atoms crowd only each other, that a co-reactant's own O, N, halogen, Si, B, Al or Zn species crowd only each other (but for O beside a halide or oxide precursor), and that all the rest crowd each other. In DFT's layers those groups do crowd each other. The assumption stands in for a real layer's defects and for reactions on top of it, so the groups' amounts can add up to more than a real face holds. One further run has a single group. Where a layer was calculated in two cells, and its lone fragment binds more strongly in the wider one than in the narrower, that gain is left out, as is any smaller repulsion."}, "checks_against_measurements": ["This model missed our pass mark against published processes (70% of each outcome right, and temperatures within 50 K, better than guessing their median and 75% in order). So did an earlier version, whose cases guided its changes. It ran at its own doses, on flat faces, and is fitted to no case, but wasn't built blind to any. Growth counted, self-limited or not, at any temperature that the paper tried, unless one foreign solid stayed favoured. The figures are rev-vdW-DF2's. Its new cases are too few for a pass. Of 6 processes that grew the metal, it grew it in 3, but all of those are just old cases with one more dose. In 6 that grew an oxide or a nitride, it grew no metal, but nothing else either. For 7 precursors, its temperatures of decomposition were a mean 219 K from the published ones (42% of the absolute temperature; +162 K with its sign), or 120 K (23%; +40 K) if their carbon can become graphite, against 85 K for guessing their median. Many of the published ones are only upper bounds, and one is disputed. On the old cases, which are no test of the changes, it grew the metal in 19 of the 24 that did (RPBE in 4, and rev-vdW-DF2 in 2 if every adsorbate crowds every other), and wrongly in 3 of the 11 that didn't. It was off by 78 K (16%; +58 K) in 18 lowest reported temperatures of growth, against 47 K for guessing, and by 267 K (50%; +255 K) in 8 of decomposition, or 126 K (24%; +37 K) with graphite, against 86 K. Temperatures outside 50 to 650 °C count as those ends, and without graphite 9 of the 15 precursors didn't decompose below 650 °C. Most of the processes that grew the metal burn the ligands of Ru, Rh or Ir, and none confirms the model's growth from a chloride, or of a silicide or an aluminide.", "The model also missed our pass mark on published processes for Co, Cu, Ni, Pt, W and four nitrides, with no silicide or aluminide among them. They were listed beforehand, but the model was then changed after runs on closely related cycles, and a few weren't calculated. In rev-vdW-DF2 it grew the metal in 13 of 15 that did (7 if every adsorbate crowds every other, and 4 in RPBE), though two of those were only a Cu precursor's own decomposition. The count stayed at 13 until more of nitrogen's steps were added, which made it 14, but that came after these results had been seen, so the gain is no test. It grew the metal in just 2 of 12 more that had been set aside as poorer tests. It grew a conducting nitride in 2 of 10 that did, and only from 450 °C. Of 28 that gave an oxide, another nitride or nothing, it wrongly grew the conductor in 11 (4 with that crowding), and nothing in 14. With O₂ or O₃ as the only co-reactant, all 12 processes of Co, Cu, Ni and W really gave oxides, but it gave the metal in 7. It was off by a mean 122 K (23% of the absolute temperature; +89 K with its sign) in 11 lowest reported temperatures of growth, most of all on the nitrides, against 79 K for guessing their median. In 11 temperatures of decomposition, many only bounds and none on Cu or Ni, it was off by 264 K (51%; +264 K), or 135 K (26%; +84 K) with graphite, against 66 K. Those figures count as 650 °C the 2 that didn't grow below that, and the 7 that didn't decompose (1 with graphite).", "Against the tabulated enthalpies of 26 whole reactions of 12 precursors (halides, carbonyls and RuO₄), for each molecule of precursor, the mean absolute error was 1.57 eV (47% of the mean size) in rev-vdW-DF2, 1.59 (47%) in r²SCAN+rVV10, 1.94 (57%) in optB88-vdW and 1.76 (52%) in RPBE. Every one was too far uphill in every method, so the methods' spread doesn't show this error. VASP repeated three of them in all but RPBE, and was a further 0.05 to 0.36 eV uphill (2% to 13% of the error). In rev-vdW-DF2, 93 differences between them of over 0.3 eV (5.1 on average) were 15% off, and 95% had the right sign. So rev-vdW-DF2 missed our pass mark (0.5 eV and 15%). For 3 that burn two precursors' ligands, the mean absolute error was 5.53 eV (8.9% of the mean size) in rev-vdW-DF2, 4.46 (7.1%) in r²SCAN+rVV10, 5.67 (9.1%) in optB88-vdW and 4.88 (7.8%) in RPBE. So rev-vdW-DF2 missed our pass mark (the same).", "Against 15 barriers of small molecules on Ru, Rh, Ir and NiAl, derived from measurements (three are those of functionals that match molecular beams, one of them RPBE), the mean absolute error was 0.41 eV (46% of the mean size) in rev-vdW-DF2, 0.50 (55%) in r²SCAN+rVV10, 0.35 (39%) in optB88-vdW and 0.16 (18%) in RPBE. On average rev-vdW-DF2 put the 7 from the gas 0.56 eV (77%) too low, the 5 splittings on the surface 0.29 eV (31%) too low and the 3 recombinations 0.28 eV (22%) too high. In rev-vdW-DF2, 29 differences between them of over 0.2 eV (0.87 on average) were 58% off, and 86% had the right sign. So rev-vdW-DF2 missed our pass mark (0.2 eV and 25%, with differences under 50% off and 85% right in sign). RPBE met it. Trends between faces are barely tested. No measured case had a halogen, a precursor or a large ligand, or was on Mo or a silicide.", "Against 9 binding energies of H, O and small molecules on Ru, Rh and Ir, derived from measurements, the mean absolute error was 0.33 eV (29% of the mean size) in rev-vdW-DF2, 0.49 (43%) in r²SCAN+rVV10, 0.33 (29%) in optB88-vdW and 0.29 (25%) in RPBE. In rev-vdW-DF2, all of them were too strong. RPBE's error is mostly that of NH₃ and two alkanes, which it binds too weakly or not at all. In rev-vdW-DF2, 7 differences between them of over 0.2 eV (0.61 on average) were 25% off, and 100% had the right sign. So rev-vdW-DF2 missed our pass mark (0.2 eV and 25%, with differences under 50% off and 85% right in sign). Trends between faces are barely tested. No measured case had a halogen, a precursor or a large ligand, or was on Mo or a compound."], "this_network": {"fragments": 91, "steps": {"with a saddle": 132, "with an estimated top": 2}, "layers": 15}, "how_steps_are_given": "Each functional's list is the reaction energy and the barrier (electronic, in eV), and log10 of the rate constant per second at 200, 300 and 400 °C. All are for the bare face, and count from reactants that lie apart, so crowding changes them. A rate is the constant times each reactant's coverage, and a landing's is for one site at its dose's pressure. The bonds and the prefactor are rev-vdW-DF2's, and the prefactor goes with the electronic barrier at 300 °C. The lists of fastest steps rank only scissions, chosen transfers and desorption, and not additions or most other reverse steps, which may be faster.", "cycle": {"simulation": "rev-vdW-DF2's at 400 °C", "outcome": "no growth of Mo, with solid C favoured", "route": "A closed route for one unit of film, which doesn't run at any useful rate. It's pieced together from the commonest steps in any of that simulation's cycles, with a preference for taking up a co-reactant and for ordinary by-products. On balance this route takes up no Al(CH3)3.", "net": {"reaction": "Mo((CH3)3CN)2(N(CH3)2)2(g) → Mo(s) + 2 CH3C(CH2)CH3(g) + 2 CH3NCH2(g) + 2 H2(g) + N2(g)", "electronic energy, and free energy at 200, 300 and 400 °C with each gas at 1 bar, in eV": {"rev-vdW-DF2": [3.97, -1.03, -1.92, -2.8], "r²SCAN+rVV10": [4.37, -0.63, -1.51, -2.4], "optB88-vdW": [4.06, -0.94, -1.83, -2.71], "RPBE": [2.61, -2.39, -3.27, -4.16]}, "agreement": "The functionals agree on the sign at 300 °C, where they differ by up to 1.76 eV, or 83% of its mean size.", "by_other_methods": {"about": "Enthalpy at 298 K, partly from measurement. The gases and the solid's free atoms are in each method, in Gaussians, with rev-vdW-DF2's vibrations. The atoms condense by their elements' measured enthalpies of sublimation (CRC Handbook, 2000), and a compound forms from its elements in rev-vdW-DF2. It has no spin–orbit coupling, whose lowering of a heavy atom would put deposition further downhill. No rate or simulation uses it. Against the tabulated enthalpies of 12 reductions of gaseous halides and oxides by H₂, the mean absolute error was 0.46 eV (20% of the mean size) in ωB97M-V, 0.55 (23%) in ωB97M(2) and 0.35 (15%) in CCSD(T). So ωB97M-V missed our pass mark (0.5 eV and 15%). On the 26 reactions by which the slabs' methods were checked, the mean absolute error was 0.72 eV (21% of the mean size) in ωB97M-V, 0.85 (25%) in ωB97M(2) and 0.32 (9.4%) in CCSD(T). On the 3 that burn ligands, the mean absolute error was 1.68 eV (2.7% of the mean size) in ωB97M-V, 1.68 (2.7%) in ωB97M(2) and 0.32 (2.1%) in CCSD(T) (on the 1 that gave a value). No scored case had Rh or Ir.", "enthalpy_at_25_°C_eV": {"ωB97M-V": 1.66, "ωB97M(2)": 2.6}}}, "doses": [{"dose": "Mo((CH3)3CN)2(N(CH3)2)2", "sum": "Mo((CH3)3CN)2(N(CH3)2)2(g) → Mo(s) + 2 CH3C(CH2)CH3(g) + 2 CH3NCH2(g) + 2 H2(g) + N2(g)", "steps": [{"step": "Mo((CH3)3CN)2(N(CH3)2)2(g) → Mo((CH3)3CN)2(N(CH3)2)2*", "rev-vdW-DF2": [-4.77, 0.0, 3.7, 3.6, 3.6], "r²SCAN+rVV10": [-5.59, 0.0, 3.7, 3.6, 3.6], "optB88-vdW": [-4.68, 0.0, 3.7, 3.6, 3.6], "RPBE": [-0.34, 0.0, -3.6, -4.3, -4.7]}, {"step": "Mo((CH3)3CN)2(N(CH3)2)2* → Mo((CH3)3CN)2(CH3NCH2)(N(CH3)2)* + H*", "rev-vdW-DF2": [-0.84, 0.12, 12.4, 12.5, 12.5], "r²SCAN+rVV10": [-0.9, 0.13, 12.3, 12.4, 12.5], "optB88-vdW": [-0.79, 0.18, 11.8, 12.0, 12.1], "RPBE": [-0.71, 0.14, 12.2, 12.3, 12.4], "bonds_at_the_saddle": "C–H 1.47 Å", "log10_prefactor": 13.5}, {"step": "Mo((CH3)3CN)2(CH3NCH2)(N(CH3)2)* → Mo((CH3)3CN)2(N(CH3)2)* + CH3NCH2*", "rev-vdW-DF2": [-1.24, 0.16, 10.7, 11.0, 11.2], "r²SCAN+rVV10": [-1.22, 0.13, 11.0, 11.2, 11.4], "optB88-vdW": [-1.33, 0.16, 10.7, 11.0, 11.2], "RPBE": [-2.09, 0.05, 11.9, 12.0, 12.1], "bonds_at_the_saddle": "Mo–N 2.81 Å", "log10_prefactor": 12.4}, {"step": "Mo((CH3)3CN)2(N(CH3)2)* → Mo((CH3)3CN)2* + N(CH3)2*", "rev-vdW-DF2": [-0.87, 0.11, 12.4, 12.6, 12.7], "r²SCAN+rVV10": [-1.09, 0.09, 12.6, 12.7, 12.8], "optB88-vdW": [-0.73, 0.13, 12.2, 12.4, 12.6], "RPBE": [-0.65, 0.05, 13.0, 13.1, 13.1], "bonds_at_the_saddle": "Mo–N 2.70 Å", "log10_prefactor": 13.5}, {"step": "Mo((CH3)3CN)2* → Mo(CH3C(CH2)(CH3)N)((CH3)3CN)* + H*", "rev-vdW-DF2": [-0.08, 0.75, 6.7, 7.8, 8.6], "r²SCAN+rVV10": [-0.1, 0.83, 5.9, 7.1, 8.0], "optB88-vdW": [-0.09, 0.82, 6.0, 7.2, 8.1], "RPBE": [-0.04, 0.85, 5.7, 7.0, 7.9], "bonds_at_the_saddle": "C–H 1.61 Å", "log10_prefactor": 14.4}, {"step": "Mo(CH3C(CH2)(CH3)N)((CH3)3CN)* → Mo((CH3)3CN)* + CH3C(CH2)(CH3)N*", "rev-vdW-DF2": [0.6, 1.22, 0.4, 2.6, 4.2], "r²SCAN+rVV10": [0.59, 1.28, -0.2, 2.1, 3.7], "optB88-vdW": [0.71, 1.26, 0.0, 2.3, 3.9], "RPBE": [0.78, 1.29, -0.3, 2.0, 3.6], "bonds_at_the_saddle": "Mo–N 3.15 Å", "log10_prefactor": 13.4}, {"step": "Mo((CH3)3CN)* → Mo(CH3C(CH2)(CH3)N)* + H*", "rev-vdW-DF2": [-0.09, 0.8, 5.7, 6.9, 7.8], "r²SCAN+rVV10": [-0.18, 0.87, 5.0, 6.3, 7.3], "optB88-vdW": [-0.02, 0.88, 4.9, 6.2, 7.2], "RPBE": [0.05, 0.91, 4.5, 6.0, 7.0], "bonds_at_the_saddle": "C–H 1.63 Å", "log10_prefactor": 14.0}, {"step": "Mo(CH3C(CH2)(CH3)N)* → Mo* + CH3C(CH2)(CH3)N*", "rev-vdW-DF2": [0.17, 0.8, 4.7, 6.2, 7.2], "r²SCAN+rVV10": [0.24, 0.92, 3.5, 5.2, 6.4], "optB88-vdW": [0.18, 0.75, 5.3, 6.7, 7.6], "RPBE": [0.41, 0.86, 4.2, 5.7, 6.8], "bonds_at_the_saddle": "Mo–N 2.99 Å", "log10_prefactor": 13.3}, {"step": "CH3C(CH2)(CH3)N* → CH3C(CH2)CH3* + N*", "times": "2", "rev-vdW-DF2": [-0.6, 0.42, 9.0, 9.8, 10.3], "r²SCAN+rVV10": [-0.61, 0.48, 8.4, 9.3, 9.9], "optB88-vdW": [-0.6, 0.4, 9.2, 10.0, 10.5], "RPBE": [-0.64, 0.36, 9.7, 10.4, 10.8], "bonds_at_the_saddle": "C–N 2.02 Å", "log10_prefactor": 13.5}, {"step": "CH3C(CH2)CH3* → CH3C(CH2)CH3(g)", "times": "2", "rev-vdW-DF2": [1.38, 1.38, 2.6, 5.2, 7.0], "r²SCAN+rVV10": [1.63, 1.63, -0.1, 3.0, 5.1], "optB88-vdW": [1.32, 1.32, 3.3, 5.7, 7.4], "RPBE": [0.14, 0.14, 13.0, 13.1, 13.1], "log10_prefactor": 17.3}, {"step": "N(CH3)2* → CH3NCH2* + H*", "rev-vdW-DF2": [-0.3, 0.61, 7.2, 8.2, 8.8], "r²SCAN+rVV10": [-0.33, 0.66, 6.7, 7.7, 8.5], "optB88-vdW": [-0.26, 0.68, 6.5, 7.6, 8.4], "RPBE": [-0.24, 0.64, 6.9, 7.9, 8.6], "bonds_at_the_saddle": "C–H 1.55 Å", "log10_prefactor": 13.6}, {"step": "CH3NCH2* → CH3NCH2(g)", "times": "2", "rev-vdW-DF2": [2.32, 2.32, -6.8, -2.6, 0.3], "r²SCAN+rVV10": [2.57, 2.57, -9.5, -4.8, -1.5], "optB88-vdW": [2.28, 2.28, -6.5, -2.3, 0.6], "RPBE": [1.31, 1.31, 4.0, 6.3, 7.9], "log10_prefactor": 17.8}, {"step": "2 H* → H2*", "times": "2", "rev-vdW-DF2": [0.9, 1.0, 2.9, 4.7, 6.0], "r²SCAN+rVV10": [1.05, 1.12, 1.6, 3.7, 5.1], "optB88-vdW": [0.91, 1.03, 2.6, 4.5, 5.8], "RPBE": [0.9, 1.0, 2.9, 4.7, 6.0], "bonds_at_the_saddle": "H–H 1.21 Å", "log10_prefactor": 13.5}, {"step": "H2* → H2(g)", "times": "2", "rev-vdW-DF2": [0.22, 0.22, 12.4, 12.7, 12.9], "r²SCAN+rVV10": [0.3, 0.3, 11.6, 12.0, 12.3], "optB88-vdW": [0.19, 0.19, 12.8, 13.0, 13.1], "RPBE": [0.03, 0.03, 13.0, 13.1, 13.1], "log10_prefactor": 14.7}, {"step": "2 N* → N2*", "rev-vdW-DF2": [1.75, 1.91, -6.9, -3.4, -0.9], "r²SCAN+rVV10": [1.78, 1.98, -7.8, -4.1, -1.5], "optB88-vdW": [1.78, 1.94, -7.2, -3.7, -1.1], "RPBE": [1.71, 1.89, -6.8, -3.3, -0.8], "bonds_at_the_saddle": "N–N 1.68 Å", "log10_prefactor": 13.3}, {"step": "N2* → N2(g)", "rev-vdW-DF2": [1.41, 1.41, 1.6, 4.1, 5.9], "r²SCAN+rVV10": [1.54, 1.54, 0.1, 2.9, 4.9], "optB88-vdW": [1.26, 1.26, 3.2, 5.4, 7.0], "RPBE": [0.43, 0.43, 12.0, 12.7, 13.1], "log10_prefactor": 16.5}, {"step": "Mo* → Mo(s)", "reaction_energy_eV": {"rev-vdW-DF2": -0.21, "r²SCAN+rVV10": -0.24, "optB88-vdW": -0.19, "RPBE": -0.17}}]}]}, "competing_reactions": {"fastest_steps_of_each_reactant_and_ligand": {"Mo((CH3)3CN)2(N(CH3)2)2*": [{"step": "Mo((CH3)3CN)2(N(CH3)2)2* + H* → Mo((CH3)3CN)2(N(CH3)2)* + HN(CH3)2*", "note": "Its top isn't a converged saddle, but is held where a learned potential's was.", "rev-vdW-DF2": [-1.17, 0.0, 13.0, 13.1, 13.1], "r²SCAN+rVV10": [-1.02, 0.0, 13.0, 13.1, 13.1], "optB88-vdW": [-1.26, 0.08, 12.5, 12.6, 12.6], "RPBE": [-2.31, 0.0, 13.0, 13.1, 13.1], "log10_prefactor": 13.1}, {"step": "Mo((CH3)3CN)2(N(CH3)2)2* → Mo((CH3)3CN)2(CH3NCH2)(N(CH3)2)* + H*", "values": "as above"}, {"step": "Mo((CH3)3CN)2(N(CH3)2)2* → Mo((CH3)3CN)(N(CH3)2)2* + (CH3)3CN*", "rev-vdW-DF2": [-1.7, 0.15, 10.8, 11.2, 11.5], "r²SCAN+rVV10": [-1.6, 0.2, 10.3, 10.8, 11.1], "optB88-vdW": [-1.74, 0.09, 11.5, 11.8, 11.9], "RPBE": [-2.6, 0.02, 12.3, 12.4, 12.5], "bonds_at_the_saddle": "Mo–N 2.60 Å", "log10_prefactor": 12.5}, {"step": "Mo((CH3)3CN)2(N(CH3)2)2* → Mo((CH3)3CN)2(N(CH3)2)2(g)", "rev-vdW-DF2": [4.77, 4.77, -26.9, -17.9, -11.7], "r²SCAN+rVV10": [5.59, 5.59, -35.5, -25.1, -17.8], "optB88-vdW": [4.68, 4.68, -25.9, -17.2, -11.1], "RPBE": [0.34, 0.34, 13.0, 13.1, 13.1], "log10_prefactor": 24.0}], "Al(CH3)3*": [{"step": "Al(CH3)3* → Al(CH3)2* + CH3*", "rev-vdW-DF2": [0.03, 0.44, 8.3, 9.0, 9.6], "r²SCAN+rVV10": [0.02, 0.44, 8.3, 9.0, 9.6], "optB88-vdW": [0.05, 0.47, 8.0, 8.8, 9.4], "RPBE": [0.05, 0.52, 7.4, 8.3, 9.0], "bonds_at_the_saddle": "Al–C 2.61 Å", "log10_prefactor": 12.9}, {"step": "Al(CH3)3* → Al(CH3)3(g)", "rev-vdW-DF2": [3.1, 3.1, -13.4, -7.7, -3.8], "r²SCAN+rVV10": [3.61, 3.61, -18.8, -12.2, -7.6], "optB88-vdW": [2.94, 2.94, -11.6, -6.3, -2.5], "RPBE": [1.87, 1.87, -0.2, 3.1, 5.5], "log10_prefactor": 19.6}], "(CH3)3CN*": [{"step": "(CH3)3CN* → CH3C(CH2)(CH3)N* + H*", "rev-vdW-DF2": [-0.18, 0.64, 7.3, 8.2, 8.8], "r²SCAN+rVV10": [-0.28, 0.65, 7.2, 8.1, 8.7], "optB88-vdW": [-0.11, 0.73, 6.3, 7.4, 8.1], "RPBE": [-0.01, 0.81, 5.5, 6.7, 7.6], "bonds_at_the_saddle": "C–H 1.54 Å", "log10_prefactor": 13.8}], "N(CH3)2*": [{"step": "N(CH3)2* → CH3NCH2* + H*", "values": "as above"}], "CH3*": [{"step": "CH3* → CH2* + H*", "rev-vdW-DF2": [-0.08, 0.7, 6.7, 7.8, 8.6], "r²SCAN+rVV10": [-0.08, 0.77, 6.0, 7.2, 8.1], "optB88-vdW": [-0.07, 0.77, 6.0, 7.2, 8.0], "RPBE": [-0.05, 0.77, 6.0, 7.2, 8.0], "bonds_at_the_saddle": "C–H 1.61 Å", "log10_prefactor": 13.9}, {"step": "CH3* → CH3(g)", "rev-vdW-DF2": [2.44, 2.44, -8.8, -4.5, -1.4], "r²SCAN+rVV10": [2.43, 2.43, -8.7, -4.4, -1.3], "optB88-vdW": [2.38, 2.38, -8.2, -3.9, -1.0], "RPBE": [1.88, 1.88, -2.9, 0.5, 2.8], "log10_prefactor": 17.0}]}, "the_precursor_alone": {"about": "One dose and purge of the precursor on the clean face at 400 °C, in rev-vdW-DF2's simulation.", "gases_given_off_less_taken_up_per_nm2": {"H2(g)": 19, "N2(g)": 5.0, "CH3C(CH2)CH3(g)": 4.9, "Mo((CH3)3CN)2(N(CH3)2)2(g)": -2.6, "CH3NCH2(g)": 0.34, "HN(CH3)2(g)": 0.081}, "left_on_each_nm2": {"C2*": 5.6, "Mo*": 0.97, "N*": 0.21, "C*": 0.059}, "one_of_its_routes": "Mo((CH3)3CN)2(N(CH3)2)2(g) → Mo(s) + 2 CH3C(CH2)CH3(g) + 7 H2(g) + 2 N2(g) + 2 C2*", "steps": [{"step": "Mo((CH3)3CN)2(N(CH3)2)2(g) → Mo((CH3)3CN)2(N(CH3)2)2*", "values": "as above"}, {"step": "Mo((CH3)3CN)2(N(CH3)2)2* → Mo((CH3)3CN)2(CH3NCH2)(N(CH3)2)* + H*", "values": "as above"}, {"step": "Mo((CH3)3CN)2(CH3NCH2)(N(CH3)2)* → Mo((CH3)3CN)2(N(CH3)2)* + CH3NCH2*", "values": "as above"}, {"step": "Mo((CH3)3CN)2(N(CH3)2)* → Mo((CH3)3CN)2* + N(CH3)2*", "values": "as above"}, {"step": "Mo((CH3)3CN)2* → Mo(CH3C(CH2)(CH3)N)((CH3)3CN)* + H*", "values": "as above"}, {"step": "Mo(CH3C(CH2)(CH3)N)((CH3)3CN)* → Mo((CH3)3CN)* + CH3C(CH2)(CH3)N*", "values": "as above"}, {"step": "Mo((CH3)3CN)* → Mo(CH3C(CH2)(CH3)N)* + H*", "values": "as above"}, {"step": "Mo(CH3C(CH2)(CH3)N)* → Mo* + CH3C(CH2)(CH3)N*", "values": "as above"}, {"step": "CH3C(CH2)(CH3)N* → CH3C(CH2)CH3* + N*", "times": "2", "values": "as above"}, {"step": "CH3C(CH2)CH3* → CH3C(CH2)CH3(g)", "times": "2", "values": "as above"}, {"step": "N(CH3)2* → CH3NCH2* + H*", "values": "as above"}, {"step": "CH3NCH2* → CH3NCH* + H*", "times": "2", "rev-vdW-DF2": [-0.12, 0.51, 9.1, 9.9, 10.4], "r²SCAN+rVV10": [-0.21, 0.52, 9.0, 9.8, 10.3], "optB88-vdW": [-0.04, 0.55, 8.7, 9.5, 10.1], "RPBE": [0.03, 0.49, 9.3, 10.1, 10.5], "bonds_at_the_saddle": "C–H 1.62 Å", "log10_prefactor": 14.3}, {"step": "CH3NCH* → CH3NC* + H*", "times": "2", "rev-vdW-DF2": [-0.39, 0.32, 10.4, 10.8, 11.1], "r²SCAN+rVV10": [-0.42, 0.34, 10.2, 10.7, 11.0], "optB88-vdW": [-0.38, 0.37, 9.9, 10.4, 10.8], "RPBE": [-0.42, 0.34, 10.2, 10.7, 11.0], "bonds_at_the_saddle": "C–H 1.44 Å", "log10_prefactor": 13.7}, {"step": "CH3NC* → CH2NC* + H*", "times": "2", "rev-vdW-DF2": [-0.07, 0.69, 6.4, 7.5, 8.2], "r²SCAN+rVV10": [-0.15, 0.68, 6.6, 7.6, 8.3], "optB88-vdW": [-0.03, 0.78, 5.5, 6.7, 7.6], "RPBE": [0.06, 0.85, 4.8, 6.1, 7.1], "bonds_at_the_saddle": "C–H 1.49 Å", "log10_prefactor": 13.6}, {"step": "CH2NC* → CHNC* + H*", "times": "2", "rev-vdW-DF2": [-0.32, 0.39, 10.1, 10.6, 10.9], "r²SCAN+rVV10": [-0.38, 0.38, 10.1, 10.6, 11.0], "optB88-vdW": [-0.3, 0.44, 9.6, 10.1, 10.6], "RPBE": [-0.4, 0.35, 10.5, 10.9, 11.2], "bonds_at_the_saddle": "C–H 1.51 Å", "log10_prefactor": 14.0}, {"step": "CHNC* → CN* + CH*", "times": "2", "rev-vdW-DF2": [-0.98, 0.66, 6.6, 7.7, 8.6], "r²SCAN+rVV10": [-1.08, 0.63, 6.9, 8.0, 8.8], "optB88-vdW": [-0.92, 0.7, 6.1, 7.3, 8.2], "RPBE": [-0.73, 0.83, 4.8, 6.2, 7.3], "bonds_at_the_saddle": "N–C 1.79 Å", "log10_prefactor": 13.5}, {"step": "CN* → C* + N*", "times": "2", "rev-vdW-DF2": [-0.18, 0.78, 5.0, 6.4, 7.4], "r²SCAN+rVV10": [-0.16, 0.86, 4.1, 5.7, 6.8], "optB88-vdW": [-0.2, 0.79, 5.0, 6.4, 7.4], "RPBE": [-0.17, 0.79, 4.9, 6.3, 7.3], "bonds_at_the_saddle": "C–N 1.98 Å", "log10_prefactor": 13.3}, {"step": "CH* → C* + H*", "times": "2", "rev-vdW-DF2": [0.03, 0.78, 6.3, 7.5, 8.4], "r²SCAN+rVV10": [-0.04, 0.78, 6.2, 7.5, 8.4], "optB88-vdW": [0.02, 0.84, 5.6, 7.0, 7.9], "RPBE": [0.0, 0.78, 6.3, 7.5, 8.4], "bonds_at_the_saddle": "C–H 1.49 Å", "log10_prefactor": 14.4}, {"step": "2 C* → C2*", "times": "2", "rev-vdW-DF2": [-0.78, 1.27, -0.8, 1.6, 3.3], "r²SCAN+rVV10": [-0.82, 1.28, -0.8, 1.6, 3.2], "optB88-vdW": [-0.76, 1.18, 0.2, 2.4, 4.0], "RPBE": [-0.76, 1.16, 0.5, 2.6, 4.2], "bonds_at_the_saddle": "C–C 3.21 Å", "log10_prefactor": 12.8}, {"step": "2 H* → H2*", "times": "7", "values": "as above"}, {"step": "H2* → H2(g)", "times": "7", "values": "as above"}, {"step": "2 N* → N2*", "times": "2", "values": "as above"}, {"step": "N2* → N2(g)", "times": "2", "values": "as above"}, {"step": "Mo* → Mo(s)", "values": "as above"}]}, "by_thermodynamics": {"about": "Each reactant's most favourable overall reaction by itself or with the film, whatever its rate, among the calculated solids and this network's gases, by rev-vdW-DF2's free energy at 300 °C.", "Mo((CH3)3CN)2(N(CH3)2)2": {"reaction": "31 Mo(s) + Mo((CH3)3CN)2(N(CH3)2)2(g) → 12 Mo2C(s) + 4 Mo2N(s) + 15 H2(g)", "electronic energy, and free energy at 200, 300 and 400 °C with each gas at 1 bar, in eV": {"rev-vdW-DF2": [-6.05, -17.39, -19.0, -20.66], "r²SCAN+rVV10": [-3.87, -15.22, -16.82, -18.49], "optB88-vdW": [-5.37, -16.71, -18.32, -19.98], "RPBE": [-0.88, -12.23, -13.83, -15.5]}, "agreement": "The functionals agree on the sign at 300 °C, where they differ by up to 5.17 eV, or 30% of its mean size."}, "Al(CH3)3": {"reaction": "9 Mo(s) + Al(CH3)3(g) → Mo3Al(s) + 3 Mo2C(s) + 9/2 H2(g)", "electronic energy, and free energy at 200, 300 and 400 °C with each gas at 1 bar, in eV": {"rev-vdW-DF2": [-1.52, -3.78, -4.08, -4.39], "r²SCAN+rVV10": [-1.05, -3.31, -3.6, -3.91], "optB88-vdW": [-1.21, -3.47, -3.77, -4.08], "RPBE": [-0.38, -2.64, -2.94, -3.25]}, "agreement": "The functionals agree on the sign at 300 °C, where they differ by up to 1.14 eV, or 32% of its mean size."}}, "decomposition_in_the_gas": {"method": "Single points in Gaussian bases in our DFT code, on PBE0-D3(BJ) structures, for the single steps that a search with the learned potential OrbMol-v2 found likeliest. Saddles have transition-state theory's rates, and bonds that break without one a ceiling, from rejoining at every collision. The rates are for 10 Pa of the vapour in 100 Pa of N2, and are forward ones alone, so less is lost where the products rejoin. Surfaces, chains and routes of several steps aren't counted, and can be far faster. Against 5 measured rates of silanes' and aluminium alkyls' eliminations at high pressure, the rates were off by a mean factor of 18.1 in ωB97M-V, 19.8 in PBE0-D3(BJ) and 86.0 in r²SCAN-D4. As free-energy barriers, in ωB97M-V, 8 differences between them of over 0.2 eV (0.68 on average) were 29% off, and 100% had the right sign. So ωB97M-V missed our pass mark (tenfold, with differences under 50% off and 85% right in sign). No transition metal's rate was checked, nor the slowing at low pressure. These rates aren't in the simulation.", "Mo((CH3)3CN)2(N(CH3)2)2": {"fastest_at_400_°C": "Mo((CH3)3CN)2(N(CH3)2)2 → Mo(CH3C(CH3)N)((CH3)3CN)(N(CH3)2)2 + CH3", "log10 of a ceiling on the calculated channels' forward rate per second at 200, 300 and 400 °C": {"ωB97M-V": [-6.4, -2.9, 0.1], "PBE0-D3(BJ)": [-5.2, -2.0, 0.5], "r²SCAN-D4": [-5.2, -1.6, 1.5], "ωB97M(2)": [-6.3, -3.0, -0.6]}}, "Al(CH3)3": {"fastest_at_400_°C": "Al(CH3)3 → Al(CH3)2 + CH3", "log10 of a ceiling on the calculated channels' forward rate per second at 200, 300 and 400 °C": {"ωB97M-V": [-21.6, -14.8, -9.9], "PBE0-D3(BJ)": [-18.9, -12.6, -8.1], "r²SCAN-D4": [-17.6, -11.4, -7.1], "ωB97M(2)": [-21.1, -14.3, -9.6], "CCSD(T)": [-20.3, -13.7, -9.0]}}}}, "simulated_growth": {"about": "Simulated every 25 °C. Growth is the metal's atoms a nm² in the last cycle, and counts from 0.15. It's unlimited, as in chemical vapour deposition, if it's over 30 or if a dose of the precursor by itself still deposits over a quarter as much after 200 to 1,900 s of it, on the shared steps, which lack any traps or routes that this cycle's add. That deposit may then still be changing, by tenfold or more. What one reactant deposits otherwise is named at about that share, and etching is a net loss of the metal. Such rates assume an endless supply of gas. Self-limited growth needn't be saturated, since the cycle may clear the residues that stop a reactant by itself. A window is where growth is self-limited, the metal's share of the deposit is within 9 at.% of the film's, the precursor doesn't go on depositing with its residues, and no foreign solid is named. One is named only if it's favoured at the end of every dose (in unlimited growth, of the precursor's), among the elements and the incomplete set of compounds, nearly all binary, that were calculated. The face also has to hold over one atom a nm² of each of its foreign elements, even if only in whole ligands, so a solid may be favoured within a window too. Of several, the one that gains most for each of its atoms is named, though another may be more stable. All four functionals put every checked deposition from a halide, a carbonyl or RuO4 too far uphill, by about half of its enthalpy's mean size, so a lack of growth, or etching, may be false even where they agree.", "doubt": "The precursor's carbon has no sink in the model's main runs, so any that stays shuts the face, and limits the growth by assumption. A lack of deposition by the precursor alone, or a window's upper end, is therefore no sign that it's stable. In the other limit, if its carbon can also become graphite with no barrier, which may be too easy, the precursor alone first goes on depositing at 225 °C in rev-vdW-DF2. Only bare C atoms and chains become graphite, so any other fragments can jam the face, and delay that by over 100 K.", "rev-vdW-DF2": {"outcomes": {"50 to 450 °C": "no growth of Mo, with solid C favoured", "475 to 500 °C": "no growth of Mo, with solid C favoured; the co-reactant by itself, from the clean face, goes on depositing its own metal", "525 to 650 °C": "the cycles deposit an excess of the co-reactant's metal, with solid C favoured; the co-reactant by itself, from the clean face, goes on depositing its own metal"}, "°C": [100, 150, 200, 250, 300, 350, 400], "Mo in a cycle": [0, 0, 0, 0, 0, 0, 0], "Al in a cycle": [0, 0, 0, 0, 0, 0.0057, 0.052], "Mo from the precursor alone, with no sink for its carbon": [0, 0.0072, 0, 0.026, 0, 0, 0], "Mo from the precursor alone, if its residues can form solids, and its carbon graphite, with no barrier": [0.0074, 0.011, 0.027, 0.59, 4.0, 18, 35], "still_changing_in_the_last_cycle": "475 to 650 °C", "C left in broken ligands by its first dose": [7.8, 7.4, 5.5, 5.7, 6.4, 9.6, 11], "at_400_°C_where_the_cycles_give_no_growth": {"left_on_each_nm2": {"Al*": 14, "Al(CH3)*": 6.9, "C2*": 6.5, "Mo*": 0.97}}}, "r²SCAN+rVV10": {"outcomes": {"50 to 200 °C": "no growth of Mo, with solid C favoured", "225 to 250 °C": "no growth of Mo, with solid AlN favoured", "275 to 375 °C": "no growth of Mo, with solid C favoured", "400 °C": "no growth of Mo, with solid C favoured; the co-reactant by itself, from the clean face, goes on depositing its own metal", "425 to 650 °C": "the cycles deposit an excess of the co-reactant's metal, with solid C favoured; the co-reactant by itself, from the clean face, goes on depositing its own metal"}, "°C": [100, 150, 200, 250, 300, 350, 400], "Mo in a cycle": [0, 0, 0, 0, 0, 0, 0], "Al in a cycle": [0, 0, 0, 0.018, 0.0098, 0.079, 0.51], "Mo from the precursor alone, with no sink for its carbon": [0, 0.024, 0, 0.0097, 0.0096, 0, 0], "Mo from the precursor alone, if its residues can form solids, and its carbon graphite, with no barrier": [0, 0.021, 0.0061, 0.26, 2.3, 14, 58], "atoms from Al(CH3)3 alone, in one dose after a long exposure of the clean face": [0, 0, 0, 0, 0.0075, 0.052, 0.34], "still_changing_in_the_last_cycle": "275 and 450 to 650 °C", "C left in broken ligands by its first dose": [7.9, 7.5, 4.6, 6.4, 6.5, 8.3, 11], "at_400_°C_where_the_cycles_give_no_growth": {"left_on_each_nm2": {"Al*": 14, "Al(CH3)*": 7.5, "C2*": 6.0, "Mo*": 0.56}}}, "optB88-vdW": {"outcomes": {"50 to 425 °C": "no growth of Mo, with solid C favoured", "450 to 475 °C": "no growth of Mo, with solid C favoured; the co-reactant by itself, from the clean face, goes on depositing its own metal", "500 to 650 °C": "the cycles deposit an excess of the co-reactant's metal, with solid C favoured; the co-reactant by itself, from the clean face, goes on depositing its own metal"}, "°C": [100, 150, 200, 250, 300, 350, 400], "Mo in a cycle": [0, 0, 0, 0, 0, 0, 0], "Al in a cycle": [0, 0, 0, 0, 0, 0, 0.041], "Mo from the precursor alone, with no sink for its carbon": [0, 0.025, 0, 0.029, 0.012, 0, 0], "Mo from the precursor alone, if its residues can form solids, and its carbon graphite, with no barrier": [0, 0.023, 0.012, 0.24, 1.6, 9.3, 45], "still_changing_in_the_last_cycle": "525 to 650 °C", "C left in broken ligands by its first dose": [7.7, 7.3, 4.6, 5.6, 6.2, 8.5, 11], "at_400_°C_where_the_cycles_give_no_growth": {"left_on_each_nm2": {"Al*": 14, "Al(CH3)*": 6.8, "C2*": 6.2, "Mo*": 1.2}}}, "RPBE": {"outcomes": {"50 to 575 °C": "no growth of Mo, with solid C favoured", "600 to 650 °C": "no growth of Mo, with solid C favoured; the co-reactant by itself, from the clean face, goes on depositing its own metal"}, "°C": [100, 150, 200, 250, 300, 350, 400], "Mo in a cycle": [0, 0, 0, 0, 0, 0, 0], "Al in a cycle": [0, 0, 0, 0, 0, 0.021, 0.07], "Mo from the precursor alone, with no sink for its carbon": [0, 0, 0, 0, 0, 0, 0], "Mo from the precursor alone, if its residues can form solids, and its carbon graphite, with no barrier": [0, 0, 0, 0, 0, 0, 0], "still_changing_in_the_last_cycle": "400, 450 to 550 and 600 to 650 °C", "C left in broken ligands by its first dose": [0.16, 0.043, 0.011, 0, 0, 0, 0], "at_400_°C_where_the_cycles_give_no_growth": {"left_on_each_nm2": {"Al*": 14, "Al(CH3)*": 6.7, "C2*": 5.8, "Mo*": 1.9}}}, "rev-vdW-DF2, if every adsorbate crowds every other": {"50 to 100 °C": "no growth of Mo, with solid C favoured", "125 to 175 °C": "no growth of Mo, with solid AlN favoured", "200 °C": "no growth of Mo, with solid C favoured", "225 to 250 °C": "no growth of Mo, with solid C favoured; the precursor by itself deposits more if its residues can form MoN", "275 °C": "no growth of Mo, with solid C favoured; the precursor by itself deposits more if its residues can form Mo2C", "300 to 400 °C": "no growth of Mo, with solid C favoured", "425 to 650 °C": "no growth of Mo, with solid C favoured; the precursor by itself deposits more if its residues can form MoC"}}, "one_simulated_cycle": {"about": "Cycle 100 of rev-vdW-DF2's simulation at 400 °C, on each nm². Only the largest amounts are given.", "doses": [{"dose": "Mo((CH3)3CN)2(N(CH3)2)2", "gases_given_off_less_taken_up": {"CH3(g)": 0.043}, "left_after_its_purge": {"Al*": 14, "Al(CH3)*": 6.8, "C2*": 6.5, "Mo*": 0.97}}, {"dose": "Al(CH3)3", "gases_given_off_less_taken_up": {"CH3(g)": 0.1, "Al(CH3)3(g)": -0.052}, "left_after_its_purge": {"Al*": 14, "Al(CH3)*": 6.9, "C2*": 6.5, "Mo*": 0.97}}]}, "simulated_window_up_to_400_°C": {"rev-vdW-DF2": "none", "r²SCAN+rVV10": "none", "optB88-vdW": "none", "RPBE": "none", "agreement": "No functional has one.", "rev-vdW-DF2, if every adsorbate crowds every other": "none"}}